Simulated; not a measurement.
{"formula": "C2H9B7Sb2", "space_group": "Pna2_1", "property": "relaxed structure and formation energy", "method": {"name": "r²SCAN+rVV10", "program": "dft", "known_error": "On molecular and organic crystals with hydrogen in our tests, none with a Hubbard U, it put 14 formation energies 0.1 eV per atom below their measured enthalpies, and made volumes 5% too small, on average. Its competing phases and elements may have used any of our builds. Put on one zero, their energies agreed within 0.13 meV per atom in nine of ten, but about one magnetic run in fifty ended in another state."}, "notes": ["The values with spin–orbit coupling rest on a further run, with no atom moved. All the others leave it out.", "The hull is built from a list of measured and predicted phases of these elements, in the same method. Most of those were relaxed by a learned potential and then loosely by DFT, which in a few left the potential's cell as it was.", "The formation energy leaves out zero-point energy, which matters with so much hydrogen.", "The cohesive energy is relative to free atoms, and not to free molecules.", "An organic compound can lie far above the hull and still keep, since its bonds change only over high barriers.", "The groups are judged by their atoms' distances, and leave out bonds to metals.", "A label such as B1 counts that element's sites, in the structure's order.", "Our list of phases has no other structure of this formula, so none was compared.", "In a crystal of molecules, the gap in r²SCAN+rVV10 was typically 35 to 45% narrower than by G₀W₀ in our tests."], "values": {"formation_energy_eV_per_atom": -0.009, "energy_above_hull_meV_per_atom": 133, "cohesive_energy_eV_per_atom": 4.32, "band_gap_eV": 2.35, "gap_is_direct": false, "least_direct_gap_eV": 2.61, "density_g_per_cm3": 2.68, "volume_Å3_per_atom": 10.93, "magnetic_order": "none", "formation_energy_with_spin_orbit_eV_per_atom": -0.008, "band_gap_with_spin_orbit_eV": 2.33, "least_direct_gap_with_spin_orbit_eV": 2.59, "covalent_groups_of_non_metals_per_formula_unit": {"C2H9B7": 1}, "dimensions_of_bonding": 0, "is_polar": true, "nearest_neighbours_Å": {"C–H": 1.09, "B–H": 1.19, "C–Sb": 2.23}, "neighbours": {"B1 and B7": "1 H at 1.19 Å, 1 C at 1.70 to 1.71 Å, 3 B at 1.76 to 1.86 Å and 1 Sb at 2.32 Å", "B2": "1 H at 1.20 Å, 2 C at 1.61 Å (C–B–C 119°) and 2 B at 1.82 Å", "B3 and B6": "1 H at 1.19 Å, 1 C at 1.67 to 1.68 Å and 4 B at 1.73 to 1.82 Å", "B4": "1 H at 1.19 Å, 3 B (1 at 1.76, 1 at 1.85 and 1 at 1.86 Å) and 2 Sb at 2.45 and 2.46 Å", "B5": "1 H at 1.19 Å and 5 B (3 at 1.76 and 2 at 1.79 Å)", "C1 and C2": "1 H at 1.09 Å, 3 B at 1.61 to 1.71 Å and 1 Sb at 2.23 Å", "Sb1 and Sb2": "1 C at 2.23 Å, 2 B at 2.32 to 2.46 Å and 1 Sb at 2.78 Å [SbCB₂, with angles of 44, 46 and 77°]", "H1 and H6": "1 C at 1.09 Å", "H2, H3, H4, H5, H7, H8 and H9": "1 B at 1.19 to 1.20 Å"}, "lowest_mixture_of_other_formulas": [{"formula": "CH4", "space_group": "I-43m", "share_of_atoms": 0.347, "formation_energy_eV_per_atom": -0.258, "structure_is_from": "the Materials Project"}, {"formula": "B14H16", "space_group": "C2/c", "share_of_atoms": 0.323, "formation_energy_eV_per_atom": -0.097, "structure_is_by_analogy": true}, {"formula": "B13C2", "space_group": "R-3m", "share_of_atoms": 0.23, "formation_energy_eV_per_atom": -0.093, "structure_is_from": "the Materials Project"}, {"formula": "Sb", "share_of_atoms": 0.1}], "energy_above_that_mixture_meV_per_atom": 133}, "measured": ["Measured at 150 K: a = 20.480 Å, b = 6.647 Å and c = 6.580 Å (Holub et al., Dalton Transactions, 2017; COD 7044197). The relaxed volume is 2.4% smaller. In the measured cell, the relaxed fractional coordinates put every atom but H within 0.05 Å of its measured place, and every H within 0.19 Å. A measured place of H is often rough, above all where it was found with X-rays, which hardly see H and put it too near the atom that it is bonded to.", "Measured: volume 11.20 Å³/atom (150 K, diffraction)."], "structure": {"cell": {"a": 20.336, "b": 6.595, "c": 6.52}, "sites": [["B", "4a", 0.0893, 0.1672, 0], ["B", "4a", 0.0948, 0.9193, 0.3432], ["B", "4a", 0.1075, 0.9137, 0.0665], ["B", "4a", 0.152, 0.3361, 0.1174], ["B", "4a", 0.1719, 0.0932, 0.0241], ["B", "4a", 0.1758, 0.909, 0.225], ["B", "4a", 0.2048, 0.1587, 0.2645], ["C", "4a", 0.0479, 0.0412, 0.1881], ["C", "4a", 0.1573, 0.0333, 0.4409], ["Sb", "4a", 0.0386, 0.3738, 0.2415], ["Sb", "4a", 0.1491, 0.3667, 0.4919], ["H", "4a", 0.0003, 0.0182, 0.6494], ["H", "4a", 0.0637, 0.2039, 0.84], ["H", "4a", 0.0735, 0.7715, 0.429], ["H", "4a", 0.0933, 0.783, 0.9482], ["H", "4a", 0.1732, 0.4801, 0.0308], ["H", "4a", 0.1824, 0.9666, 0.5714], ["H", "4a", 0.2068, 0.0868, 0.8783], ["H", "4a", 0.2145, 0.7743, 0.2311], ["H", "4a", 0.2382, 0.6877, 0.7943]], "relaxed_in": "r²SCAN+rVV10", "before_relaxation": {"source": "a measured one from the Crystallography Open Database", "space_group": "Pna2_1", "cell": {"a": 20.48, "b": 6.647, "c": 6.58}, "sites": [["B", "4a", 0.0885, 0.1695, 0], ["B", "4a", 0.0952, 0.9255, 0.3443], ["B", "4a", 0.1079, 0.9194, 0.067], ["B", "4a", 0.1517, 0.3379, 0.117], ["B", "4a", 0.1712, 0.0964, 0.0256], ["B", "4a", 0.1759, 0.9133, 0.2239], ["B", "4a", 0.2045, 0.1634, 0.2632], ["C", "4a", 0.0486, 0.0442, 0.1894], ["C", "4a", 0.1575, 0.0394, 0.4395], ["Sb", "4a", 0.0393, 0.3735, 0.243], ["Sb", "4a", 0.1485, 0.3683, 0.4873], ["H", "4a", 0.0002, 0.011, 0.6505], ["H", "4a", 0.0669, 0.2058, 0.848], ["H", "4a", 0.072, 0.798, 0.4225], ["H", "4a", 0.0989, 0.7891, 0.9628], ["H", "4a", 0.1709, 0.4753, 0.0389], ["H", "4a", 0.182, 0.99, 0.5645], ["H", "4a", 0.2034, 0.09, 0.8883], ["H", "4a", 0.2089, 0.7791, 0.2182], ["H", "4a", 0.242, 0.695, 0.7799]]}}, "notes_on_the_results": {"notes": ["DFT reaches this structure both by itself and after a learned potential has taken the relaxation's first steps. No distortion of lower symmetry was looked for, except any that an order of spins or orbitals brings, so the crystal may be unstable against one.", "The strongest bonds, judged by their lengths, form separate B₇C₂Sb₂H₉ groups, and the shortest contact between those is H–H at 2.17 Å. Between atoms other than H it is B–C at 3.68 Å.", "The formation energy is relative to α-rhombohedral B, graphite, rhombohedral Sb and H₂ molecules.", "The relaxed crystal is itself among the listed phases, and the Materials Project or the COD lists a sample in its space group.", "No moments survive from a start with parallel spins.", "The band gap is indirect, from Γ to a point near k = (0.5, 0.5, 0.14). The least direct gap lies at a point near k = (0, 0.25, 0). Here k is in the reciprocal axes of the conventional cell."]}, "run_times": {"relaxation_and_ground_state": ["The learned potential PET-MAD, first guess at the structure, which DFT may not use (80 atoms): 32 s on 4 vCPUs (AMD EPYC).", "r²SCAN+rVV10 single point, 3 runs (80 atoms): from 9 s (9 k-points) to 30 s (12 k-points, spin-polarised) on 16 vCPUs (Intel Xeon), summing to 64 s.", "r²SCAN+rVV10 relaxation, 4 runs (80 atoms): from 21 s (9 k-points, 7 steps) to 44 s (12 k-points, 10 steps) on 16 vCPUs (Intel Xeon), summing to 2.1 min.", "r²SCAN+rVV10 single point with band energies, 3 runs (80 atoms, 12 k-points): from 20 s (bands at 7 k-points) to 48 s (bands at 24 k-points) on 16 vCPUs (Intel Xeon), summing to 1.7 min.", "r²SCAN+rVV10+SOC single point with band energies (80 atoms, 9 k-points, bands at 15 k-points): 81 s on 16 vCPUs (Intel Xeon).", "Together these used 1.7 vCPU-hours."]}}